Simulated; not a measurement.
{"formula": "Zr5Ti4Ir4", "space_group": "I4/m", "property": "plasma frequency and Fermi velocity", "method": {"name": "r²SCAN", "program": "The DFT code and BoltzTraP2 26.3.1", "known_error": "In our tests on 28 metals, its plasma frequencies missed the measured ones by 13% in the median and were mostly too high, most of all in the magnets Fe and FeSn, at 1.7 and 2.6 times the measured."}, "notes": ["BoltzTraP2 interpolated the bands from 860 irreducible k-points. The sums over the Fermi surface are at 300 K, without spin–orbit coupling. The plasma frequency is Drude's, unscreened. All electrons are taken to have one mean free path λ, which isn't calculated. Correlations that make electrons heavier are left out."], "structure": {"cell": {"a": 10.644, "c": 4.312}, "sites": [["Zr", "2a", 0, 0, 0], ["Zr", "8h", 0.3078, 0.3699, 0], ["Ti", "8h", 0.1017, 0.5817, 0], ["Ir", "8h", 0.0795, 0.2601, 0]], "relaxed_in": "r²SCAN", "starting_structure": "a calculated one from the Alexandria database"}, "values": {"plasma_frequency_eV": 2.29, "rms_fermi_velocity_1e5_m_per_s": 2.35, "resistivity_times_mean_free_path_1e-16_ohm_m2": 24.7, "lowest_plasma_frequency_eV": 2.17, "highest_plasma_frequency_eV": 2.5, "resistivity_times_mean_free_path_along_best_axis_1e-16_ohm_m2": 21.0, "resistivity_times_mean_free_path_along_worst_axis_1e-16_ohm_m2": 27.1}, "ground_state": {"method": "r²SCAN", "program": "dft", "energy_above_hull_meV_per_atom": 69, "magnetic_order": "none"}, "notes_on_the_results": {"notes": ["The plasma frequency is 2.17 eV in the ab plane and 2.50 along c, with a root mean square of 2.29. On their own k-mesh, these sums have 0.68 states per eV and atom at the Fermi level.", "The resistivity times λ is 27.1 × 10⁻¹⁶ Ω m² in the ab plane and 21.0 along c, with a harmonic mean of 24.7."]}, "run_times": {"this_property": ["r²SCAN single point with band energies, 7 runs (13 atoms, 180 k-points): from 10 s (bands at 53 k-points) to 84 s (bands at 860 k-points) on 16 vCPUs, summing to 4.2 min.", "BoltzTraP2, band interpolation and Boltzmann transport, 4 runs (13 atoms, 9 bands): from 3 s (53 irreducible k-points) to 7 s (860 irreducible k-points) on 4 vCPUs (AMD EPYC), summing to 17 s.", "Together these used 68 vCPU-minutes."]}}